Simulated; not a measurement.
{"formula": "TaVNiIr", "space_group": "Pmmm", "property": "Bader charges", "method": {"name": "r²SCAN, with Bader's analysis of the density", "program": "our DFT code", "known_error": "In our tests on over 100 crystals, our DFT code's and VASP's mean charges of an element differed by 0.01 e in the median, and by about 0.3 e at most, in perchlorates, where our DFT code's match a calculation with all the electrons."}, "notes": ["A Bader charge is not an oxidation state: in a salt it's usually smaller, and in an alloy it also counts how the atoms share the space.", "Our own script averages the atoms' charges, and gives any maximum of the density on a bond between two like atoms of a non-metal or metalloid to those atoms.", "Electrons between the atoms, as in an electride, count as an atom's unless the density has a maximum there.", "The values leave out spin–orbit coupling.", "The remaining notes are on the crystal's structure and ground state.", "r²SCAN can give a metal moments that are too large, or that the real one lacks, and can choose the wrong order."], "values": {"mean_charges_e": {"Ta": 1.13, "V": 0.97, "Ni": -0.53, "Ir": -1.57}, "mean_basin_volumes_Å3": {"Ta": 13.3, "V": 9.9, "Ni": 12.6, "Ir": 19.7}}, "structure": {"cell": {"a": 3.804, "b": 3.792, "c": 3.853}, "sites": [["Ta", "1a", 0, 0, 0], ["V", "1d", 0.5, 0, 0.5], ["Ni", "1f", 0.5, 0.5, 0], ["Ir", "1g", 0, 0.5, 0.5]], "relaxed_in": "r²SCAN", "starting_structure": "a calculated one from the Alexandria database"}, "ground_state": {"method": "r²SCAN", "program": "our DFT code", "energy_above_hull_meV_per_atom": 98, "magnetic_order": "antiferromagnetic"}, "run_times": {"this_property": ["Our DFT code, r²SCAN single point with Bader charges (8 atoms, 2,560 k-points, spin-polarised): 40 s on 16 vCPUs (AMD EPYC)."]}}